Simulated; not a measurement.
{"material": "amorphous In₂O₃", "defect": "interstitial Li", "method": "These results are calculated by density functional theory, in the hybrid HSE06 unless a key names another functional. The film is modelled by 6 periodic cells, with no surface, which were chosen from 8 for a low energy and a wide gap. First the learned potential PET-MAD-S 1.6 quenched them from the melt at about 60 K/ps, with springs to keep hot anions from pairing. r²SCAN then aged each by keeping whichever of over 100 local disturbances lowered it, and r²SCAN+rVV10 relaxed it to zero stress. Plain r²SCAN then relaxed its atoms once more. Each site is a random hollow of a cell. The film only relaxes about the defect, and isn't melted or annealed with it, so an impurity that was there during growth may be bonded otherwise. The search can move the defect by a bond or more, and to another place at each charge. Our plane-wave PAW DFT code relaxed each charge at fixed volume and spin, first in r²SCAN (500 eV) from distorted starts and from the neighbouring charges' structures, and then in HSE06 (450 eV) from the best of those, at the k-point (¼, ¼, ¼), with Γ too for the band edges. Spin–orbit coupling and zero-point motion are left out. Charged cells have Kumagai and Oba's correction, and vertical levels that of Gake et al., both in our own code, with the film's dielectric constants from perturbation theory in r²SCAN, at Γ in one to three of its cells.", "known_error": "In our tests, mostly on vacancies, H and main-group guests in oxides and nitrides, a site's thermodynamic level in HSE06 moved by 0.05 eV in VASP at the same structures (root mean square), by 0.2 in a cell four times as large, and by 0.2 with 60% more starts, which moved a mean of six sites by 0.1. Most hardly moved, and a few by 1 eV or more. Those starts moved HSE06's vertical levels by 0.4 eV, and formation energies in both HSE06 and r²SCAN by 0.2, apart from two sites in Si₃N₄. Where we compared them, HSE06's gaps of such cells lay from about 1.5 eV under measured ones (SiO₂ and AlN) to about 1 over (Nb₂O₅), so whether a level near an edge is in a real film's gap isn't settled.", "check_against_measurements": "In HSE06, eleven vertical levels in amorphous oxides were 0.9 eV from measured absorption, photoemission and detrapping energies (root mean square), which misses our bar of 0.6, though an absorption also has the attraction that these leave out. The error in a change was 1.2 eV, against 2.1 for predicting none. HSE06's thermodynamic levels in two silicate glasses failed against redox potentials in melts: under 80% of pairs were in order, and changes were worse than predicting none. A melt compensates each charge and these cells don't, and the errors follow the defect's charge, by about 1 eV for each unit.", "definitions": "A level is the Fermi level at which two relaxed charges are equal in energy, whatever barrier lies between them. A vertical level keeps the atoms of its first charge, and has no attraction between electron and hole. Each method's edges are its own highest filled and lowest empty levels of the same cell with nothing added. They can be tail states, and they and the film's own traps can lie on the miscoordinated atoms that a fast quench leaves. U is the level at which a charge gains an electron less that at which it loses one. It is given only at sites where every carrier is on or beside the defect, and the spin on the Li changes in both steps with no bond between anions made or broken, so its mean needn't be the difference of the mean levels. A carrier counts as spread if under about half of it lies in a sphere of 15 atoms' volume. So small a cell can't hold a shallow, hydrogen-like state. A state with no unpaired electron is spin-restricted. Each method has its own state of each charge, which is the lowest that it found, except that one with a spread carrier has to be 0.7 eV lower to count, and one with a carrier trapped elsewhere 0.5 eV. Charges that weren't tried can be lower, as the film itself can trap further carriers. A bond is any contact within 0.45 Å of the covalent radii's sum that no third atom bridges at over 80°. Formation energies have the Fermi level at the method's own valence edge, and exchange atoms with bcc Li. They leave out what the glass itself gained, where undoing the defect shows a gain. If the Li held all the change, its formal valence would be the charge. An atom's spin or share is that in its Voronoi cell.", "charges_tried": ["+1", "0"], "site": "5 of 6", "place_angstrom": [3.27, 6.77, 9.77], "the_host_cells_atoms_by_number_of_bonds_in_r2scan": {"In": {"4": 1, "5": 16, "6": 25}, "O": {"3": 18, "4": 45}}, "structure_before_relaxing_made_from_the_r2scan_host": {"lattice_angstrom": [[11.082, 0.088, -0.515], [0.084, 11.219, 0.023], [-0.516, 0.017, 11.372]], "positions_angstrom": {"In1": [3.21, 7.1, 1.6], "In2": [7.76, 7.06, 2.15], "In3": [7.23, 2.77, 7.62], "In4": [1.59, 1.68, 11.07], "In5": [4.67, 5.06, 7.81], "In6": [4.17, 2.0, 8.85], "In7": [0.44, 5.51, 0.31], "In8": [4.69, 6.57, 4.82], "In9": [-0.03, 9.4, 11.03], "In10": [6.62, 4.74, 10.38], "In11": [10.27, 2.87, 4.94], "In12": [2.03, 4.19, 6.14], "In13": [7.79, 0.8, 4.27], "In14": [5.88, 9.59, 2.87], "In15": [7.46, 8.31, 5.59], "In16": [10.37, 0.81, 7.76], "In17": [8.93, 3.39, 1.87], "In18": [9.41, 5.43, 7.63], "In19": [0.04, 0.72, 2.55], "In20": [10.26, 8.63, 7.57], "In21": [7.61, 4.67, 4.9], "In22": [3.17, 10.27, 1.17], "In23": [5.38, -0.2, 6.3], "In24": [1.41, 6.4, 8.99], "In25": [2.42, 9.97, 8.76], "In26": [5.77, 4.24, 2.2], "In27": [1.27, 4.18, 2.99], "In28": [5.88, 1.47, 0.74], "In29": [9.35, 2.78, 10.25], "In30": [10.54, 6.9, 4.77], "In31": [8.58, 10.85, 1.21], "In32": [5.67, 8.15, 8.27], "In33": [0.11, 8.11, 2.44], "In34": [7.49, 10.87, 8.99], "In35": [2.67, 9.39, 4.57], "In36": [10.71, 10.42, 4.84], "In37": [3.27, 1.39, 3.31], "In38": [5.89, 9.52, -0.27], "In39": [2.15, 0.8, 6.39], "In40": [2.9, 4.56, 11.06], "In41": [8.24, 7.45, 10.25], "In42": [4.92, 3.01, 5.35], "O43": [6.7, 10.21, 4.72], "O44": [1.82, 8.74, 1.4], "O45": [0.97, 8.45, 9.26], "O46": [10.6, 10.17, 0.95], "O47": [9.93, 4.34, 0.31], "O48": [9.5, 8.92, 5.66], "O49": [8.37, 2.82, 3.85], "O50": [9.68, 10.19, 8.94], "O51": [6.86, 9.66, 7.29], "O52": [3.96, 1.11, 5.29], "O53": [8.23, 4.2, 9.09], "O54": [4.55, 5.49, 1.16], "O55": [7.71, 6.32, 0.2], "O56": [0.66, 10.52, 7.33], "O57": [10.6, 7.63, -0.2], "O58": [1.55, 10.74, 10.7], "O59": [6.84, 0.37, 2.34], "O60": [4.86, 2.38, 2.39], "O61": [2.57, 0.8, 8.45], "O62": [7.72, 5.04, 2.74], "O63": [6.73, 0.17, 10.93], "O64": [2.75, 3.33, 4.2], "O65": [5.63, 3.45, 9.09], "O66": [1.21, 6.13, 2.27], "O67": [6.93, 8.95, 9.85], "O68": [3.42, 7.65, 3.67], "O69": [1.97, 0.9, 1.71], "O70": [6.42, 7.64, 3.71], "O71": [8.74, 7.32, 8.28], "O72": [9.57, 11.17, 3.2], "O73": [7.42, 9.04, 1.39], "O74": [0.33, 4.84, 4.98], "O75": [9.01, 3.77, 6.41], "O76": [10.92, 2.77, 2.84], "O77": [11.05, 2.01, 9.34], "O78": [1.33, 0.1, 4.44], "O79": [5.76, 7.34, 6.39], "O80": [4.69, 11.21, 0.14], "O81": [4.67, 8.66, 1.22], "O82": [0.08, 6.66, 7.31], "O83": [2.88, 4.98, 8.99], "O84": [5.43, 4.7, 4.19], "O85": [6.99, 3.3, 0.66], "O86": [9.53, 1.6, 0.71], "O87": [5.79, 12.0, 8.19], "O88": [5.74, 6.25, 9.14], "O89": [3.49, 2.55, 10.79], "O90": [9.59, 0.9, 5.74], "O91": [1.75, 3.68, 0.8], "O92": [9.65, 7.33, 2.91], "O93": [4.15, 9.03, 9.37], "O94": [0.89, 2.47, 6.62], "O95": [6.27, 4.3, 6.54], "O96": [0.7, 8.58, 4.52], "O97": [3.92, 10.51, 3.19], "O98": [3.43, 9.99, 6.46], "O99": [1.84, 6.4, 11.13], "O100": [6.57, 1.68, 5.75], "O101": [8.49, 1.46, 8.64], "O102": [3.35, 5.79, 6.27], "O103": [3.7, 3.16, 7.07], "O104": [-0.19, 5.17, 9.62], "O105": [8.58, 6.38, 5.56], "Li106": [3.27, 6.77, 9.77]}}, "gap_in_hse06_ev": 2.21, "gap_in_r2scan_ev": 1.24, "levels": [{"charges": "+1/0", "above_valence_edge_in_hse06_ev": null, "below_conduction_edge_in_hse06_ev": null, "notes_on_hse06": ["Here there is no value, as a carrier is spread over the cell at charge 0."]}], "states_in_hse06": [{"charge": "+1", "unpaired_electrons": 0, "lowest_of_the_charges_tried_at_fermi_levels": "throughout the gap", "formation_energy_in_r2scan_ev": -4.21, "correction_included_in_hse06_ev": 0.18, "bonds_of_the_added_Li": "O at 1.97, O at 2.02, O at 2.06 Å", "unpaired_electrons_tried_in_either_method": [0], "starts": {"HSE06": 1, "r²SCAN": 6}, "largest_force_ev_per_angstrom": 0.02, "relaxed_positions_of_atoms_that_moved_over_0.15_angstrom": {"O83": [3.09, 5.34, 9.15], "O87": [5.69, 11.84, 8.24], "O89": [3.38, 2.57, 10.68], "O93": [4.09, 8.79, 9.42], "Li106": [4.04, 6.9, 10.12]}}, {"charge": "0", "unpaired_electrons": 1, "carriers": "some spread over the cell", "bonds_of_the_added_Li": "O at 1.97, O at 2.02, O at 2.06 Å", "atoms_with_most_spin": [{"atom": "In25", "spin": 0.02, "from_the_added_atom_angstrom": 3.7, "bonds": "O at 2.07, O at 2.12, O at 2.16, O at 2.26, O at 2.37, O at 2.51 Å"}], "unpaired_electrons_tried_in_either_method": [1], "starts": {"HSE06": 2, "r²SCAN": 13}, "largest_force_ev_per_angstrom": 0.018, "relaxed_positions_of_atoms_that_moved_over_0.15_angstrom": {"O83": [3.1, 5.33, 9.16], "O87": [5.66, 11.79, 8.27], "O93": [4.09, 8.78, 9.43], "Li106": [4.04, 6.89, 10.13]}}]}